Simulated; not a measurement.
{"formula": "Pd14AgSb", "space_group": "P4/mmm", "property": "Bader charges", "method": {"name": "r²SCAN, with Bader's analysis of the density", "program": "our DFT code", "known_error": "In our tests on over 100 crystals, our DFT code's and VASP's mean charges of an element differed by 0.01 e in the median, and by about 0.3 e at most, in perchlorates, where our DFT code's match a calculation with all the electrons."}, "notes": ["Sites are numbered by element in the order of the structure's list, and are given only where an element's atoms differ by 0.05 e or more.", "A Bader charge is not an oxidation state: in a salt it's usually smaller, and in an alloy it also counts how the atoms share the space.", "Our own script averages the atoms' charges, and gives any maximum of the density on a bond between two like atoms of a non-metal or metalloid to those atoms.", "Electrons between the atoms, as in an electride, count as an atom's unless the density has a maximum there.", "The values leave out spin–orbit coupling."], "values": {"mean_charges_e": {"Pd": -0.06, "Ag": 0.15, "Sb": 0.74}, "charges_of_unlike_sites_e": {"Pd1": -0.05, "Pd2": 0.0, "Pd3": -0.11, "Pd4": -0.03, "Pd5": -0.07}, "mean_basin_volumes_Å3": {"Pd": 15.3, "Ag": 14.8, "Sb": 16.2}}, "structure": {"cell": {"a": 5.595, "c": 7.831}, "sites": [["Pd", "1a", 0, 0, 0], ["Pd", "1c", 0.5, 0.5, 0], ["Pd", "2e", 0, 0.5, 0.5], ["Pd", "2f", 0, 0.5, 0], ["Pd", "8r", 0.251, 0.251, 0.2486], ["Ag", "1b", 0, 0, 0.5], ["Sb", "1d", 0.5, 0.5, 0.5]], "relaxed_in": "r²SCAN", "starting_structure": "a calculated one from the Alexandria database"}, "ground_state": {"method": "r²SCAN", "program": "our DFT code", "energy_above_hull_meV_per_atom": 4, "magnetic_order": "none"}, "run_times": {"this_property": ["Our DFT code, r²SCAN single point with Bader charges (16 atoms, 864 k-points): 45 s on 16 vCPUs (Intel Xeon)."]}}